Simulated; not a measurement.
{"formula": "Ba2GeBi5", "space_group": "I4mm", "property": "optical response and colour of a metal", "method": {"name": "r²SCAN+rVV10", "program": "dft", "known_error": "In our tests on 21 metals, its reflectance near 633 nm missed the measured one by 4 percentage points in the median, but by 19 to 28 in copper, TiN and AuAl₂, and in an earlier test by 38 in VN."}, "notes": ["The spectrum is that of independent particles, without local fields or spin–orbit coupling. The free electrons' damping isn't calculated, but taken as 0.1 eV. The transitions between bands are smeared by 0.1 eV, and their lifetimes, which would smooth peaks and dips, are left out.", "A reflectance is a flat surface's at normal incidence, and the colour is that of its mirror reflection in daylight. They and ε are means over polarisations. The film is free-standing and has that mean ε, and the sunlight is AM1.5G. The sphere is far smaller than the wavelength, and a value for a range is a mean over photon energy.", "The lowest plasmon is taken as the first energy at which ε₁ rises through zero with an ε₂ under 2, or under 5 if that zero is sharp. The strongest peak of energy loss can lie far higher. Over 8 eV ε₁ often grazes zero, so the plasmon can be many eV wide, and another zero could have counted. Its energy hasn't been tested against measurement."], "caution": "The crystal's structure or ground state is in some doubt; see the notes after the results.", "structure": {"cell": {"a": 7.312, "c": 10.508}, "sites": [["Ba", "4b", 0, 0.5, 0], ["Ge", "2a", 0, 0, 0.1295], ["Bi", "2a", 0, 0, 0.4027], ["Bi", "8c", 0.2225, 0.2225, 0.7487]], "relaxed_in": "r²SCAN+rVV10", "starting_structure": "a calculated one from the Alexandria database"}, "values": {"unscreened_plasma_energy_of_free_electrons_eV": 3.3, "least_unscreened_plasma_energy_over_polarisations_eV": 1.68, "polarisation_of_plasmon_and_onset": "across c", "lowest_plasmon_eV": 10.81, "interband_onset_eV": null, "reflectance_percent": {"450 nm": 57, "550 nm": 61, "633 nm": 58, "650 nm": 58}, "permittivity_at_633_nm": {"ε1": -3.6, "ε2": 23}, "interband_ε2": {"0.5 eV": 51, "0.75 eV": 39, "1 eV": 30, "1.25 eV": 25, "1.5 eV": 24, "2 eV": 22, "3 eV": 11, "5 eV": 5.9}, "plasmonic_quality_−ε1/ε2_at_633_nm": 0.16, "colour_CIELAB": {"L*": 82, "a*": -3, "b*": 3, "C*": 4}, "sunlight_absorbed_by_an_opaque_piece_percent": 43, "daylight_through_a_10_nm_film_percent": 23, "width_of_hyperbolic_range_eV": 0.0, "absorption_of_a_small_sphere_in_water_um2_per_um3": {"400 to 700 nm": 14, "700 to 1350 nm": 4.5}, "mean_interband_ε2_from_800_to_2500_nm": 32}, "ground_state": {"method": "r²SCAN+rVV10", "program": "dft", "energy_above_hull_meV_per_atom": 136, "magnetic_order": "none"}, "notes_on_the_results": {"notes": ["The free electrons' plasma energy is 3.30 eV (3.9 across c and 1.7 along c). The plasmon is given for light polarised across c, where the crystal conducts best. That polarisation's ε₁ first rises through zero at 1.22 eV, but with an ε₂ of 34 that is too damped to count as a plasmon. The lowest zero that is sharp, or has little loss, is the plasmon at 10.81 eV.", "For light polarised across c, the ε₂ of the transitions between bands is already over 1 at 0.3 eV, the lowest energy that is looked at, so no onset is given. A clear window, in which it stays under 1 just above the plasmon, is looked for only where the plasmon lies under 5 eV.", "At 633 nm, by axis, ε is −11 + 28i across c and 12 + 11i along c. Depending on the polarisation, it reflects 67% across c and 39% along c, a contrast of 28 points.", "The absorption of a small sphere of it in water has no strong, clear peak between 0.5 and 5 eV, but rises to 96 μm² per μm³ by 5 eV. The sphere's plasmon needs ε₁ near −3.5 and a small ε₂.", "From 1.61 eV to 4.04 eV, ε₁ is negative for one polarisation and positive for another, and that is the widest of several such stretches. But to count as hyperbolic it has to be larger in size than ε₂ in both, and no such range is 0.05 eV wide. Within that stretch it comes nearest at 2.28 eV, where ε is −14 + 19i across c and 11 + 15i along c.", "The remaining notes are on the crystal's structure and ground state.", "Spin–orbit coupling takes the ground state's density of states at the Fermi level from 0.65 to 0.46 per eV per atom. So large a change may come from a sharp peak, and is then unreliable."]}, "run_times": {"this_property": ["r²SCAN+rVV10 single point with independent-particle optics (8 atoms, 200 k-points, 100-point k-mesh for the optics, 141 bands, k·p interpolation between the k-points): 97 s on 4 vCPUs (AMD EPYC)."]}}